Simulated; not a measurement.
{"formula": "Na4Pu3MoN8", "space_group": "Cm", "property": "Bader charges", "method": {"name": "r²SCAN, with Bader's analysis of the density", "program": "our DFT code", "known_error": "In our tests on over 100 crystals, our DFT code's and VASP's mean charges of an element differed by 0.01 e in the median, and by about 0.3 e at most, in perchlorates, where our DFT code's match a calculation with all the electrons."}, "notes": ["Sites are numbered by element in the order of the structure's list, and are given only where an element's atoms differ by 0.05 e or more.", "A Bader charge is not an oxidation state: in a salt it's usually smaller, and in an alloy it also counts how the atoms share the space.", "Our own script averages the atoms' charges, and gives any maximum of the density on a bond between two like atoms of a non-metal or metalloid to those atoms.", "The values leave out spin–orbit coupling.", "The remaining notes are on the crystal's structure and ground state.", "A partly filled 5f shell has several states in r²SCAN, and a calculation can end in one that is up to 0.1 eV per atom above the lowest, with another gap and another ranking of the magnetic orders. In our tests, r²SCAN's volumes for metals with moments on plutonium ran from 6% too small to 10% too large. An order of the 5f electrons can distort a crystal far more here than it really does: in our tests it strained a cubic one by 3.5%.", "The ground state's moments on plutonium are the spins alone, without the orbital moments that spin–orbit coupling brings. The real moments on plutonium, and their order, may be quite different, and in many such metals they vanish.", "r²SCAN puts the filled 5f levels of plutonium too high and the empty ones too low, so the real gap may be much wider than r²SCAN's.", "r²SCAN can choose the wrong magnetic order, or give one to a crystal that really has none."], "caution": "The crystal's structure or ground state is in some doubt; see the notes after the results.", "structure": {"cell": {"a": 11.987, "b": 6.614, "c": 6.811, "beta": 123.98}, "sites": [["Na", "2a", 0, 0, 0], ["Na", "2a", 0.4962, 0, 0.0035], ["Na", "4b", 0.2484, 0.2607, 0.0111], ["Pu", "2a", 0.4983, 0, 0.5034], ["Pu", "4b", 0.2494, 0.2522, 0.4984], ["Mo", "2a", 0.026, 0, 0.5281], ["N", "2a", 0.2102, 0, 0.711], ["N", "2a", 0.2648, 0, 0.3051], ["N", "2a", 0.7363, 0, 0.6915], ["N", "2a", 0.739, 0, 0.2886], ["N", "4b", 0.0129, 0.2261, 0.3208], ["N", "4b", 0.4807, 0.2608, 0.6877]], "relaxed_in": "r²SCAN", "starting_structure": "a calculated one from the Alexandria database"}, "values": {"mean_charges_e": {"Na": 0.85, "Pu": 2.05, "Mo": 2.15, "N": -1.46}, "charges_of_unlike_sites_e": {"N1": -1.38, "N2": -1.47, "N3": -1.44, "N4": -1.49, "N5": -1.45, "N6": -1.5}, "mean_basin_volumes_Å3": {"Na": 8.7, "Pu": 16.3, "Mo": 11.2, "N": 16.1}}, "ground_state": {"method": "r²SCAN", "program": "our DFT code", "energy_above_hull_meV_per_atom": 55, "magnetic_order": "ferromagnetic", "kind_of_order_is_decided_in_this_method": false}, "notes_on_the_results": {"notes": ["The remaining notes are on the crystal's structure and ground state.", "The crystal's relaxation began in space group R-3m with 16 atoms in the primitive cell, and didn't keep that symmetry.", "The magnetic order is undecided, since an order that lay near or below parallel spins in rougher runs has no final run on this structure."]}, "run_times": {"this_property": ["Our DFT code, r²SCAN single point with Bader charges (32 atoms, 512 k-points, spin-polarised): 23 min on 16 vCPUs (Intel Xeon)."]}}